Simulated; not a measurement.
{"formula": "TiVTc2", "space_group": "Fm-3m", "property": "orbital make-up of the electronic states", "method": {"name": "r²SCAN, with Löwdin's projections of the states", "program": "our DFT code", "known_error": "In our tests on 61 crystals, our DFT code and VASP agreed within 0.05 eV on a centre and 1 point on a share nine times in ten, but another choice of orbitals often changes a share by 10 to 60% of itself, and typically moves a centre by 0.1 eV, or by 0.3 for an early metal's d and 0.7 for a metal's p."}, "notes": ["Our DFT code projects the states on free atoms' orbitals, made orthogonal by Löwdin's method, and our own script averages over energy, so counts and shares are approximate.", "A shell's centre is the mean energy of the middle 80% of its filled states, over all its element's atoms, and its marks are the means around their 10% and 90% points. Its count includes its share of the bonds, so a formally empty shell has one too.", "Energies are from the Fermi level, and states are counted down to −12 eV, or −17 for Ti 3d and V 3d. A shell may have gaps between its marks, so its centre is a mean and needn't be a level. Weight in a distant band can pull a mark far out, and the centre too.", "Densities of states are of both spins, and are converged to about 5%, except beside narrow peaks and in dips. Those at the Fermi level are averaged over about 0.1 eV, so beside a steep edge they take in its tail.", "The rest of the states lies in shells that aren't named, such as most elements' outer s, or in no orbital, as between the atoms. Most metals' empty p shells aren't projected on, so their neighbours' counts and shares take in part of that weight."], "values": {"filled_shells": {"Ti 3d": {"electrons_per_atom": 2.9, "centre_eV": -2.05, "lower_mark_eV": -4.0, "upper_mark_eV": -0.5}, "V 3d": {"electrons_per_atom": 3.8, "centre_eV": -2.06, "lower_mark_eV": -3.8, "upper_mark_eV": -0.6}, "Tc 4d": {"electrons_per_atom": 6.2, "centre_eV": -2.36, "lower_mark_eV": -4.0, "upper_mark_eV": -0.8}}, "states_at_the_fermi_level_per_eV_per_atom": 0.71, "mean_states_per_eV_per_atom_in_ranges_from_the_fermi_level": {"−1.5 to 0 eV": 1.18, "−0.3 to 0 eV": 0.68, "0 to 0.3 eV": 0.61, "0 to 1.5 eV": 0.63}, "shares_at_the_fermi_level_percent": {"Tc 4d": 58, "V 3d": 17, "Ti 3d": 10, "the rest": 15}, "states_at_the_fermi_level_per_eV_per_atom_of_its_element": {"Ti 3d": 0.29, "V 3d": 0.48, "Tc 4d": 0.82}}, "structure": {"cell": {"a": 6.092}, "sites": [["Ti", "4a", 0, 0, 0], ["V", "4b", 0.5, 0.5, 0.5], ["Tc", "8c", 0.25, 0.25, 0.25]], "relaxed_in": "r²SCAN", "starting_structure": "a calculated one from the Materials Project"}, "ground_state": {"method": "r²SCAN", "program": "our DFT code", "energy_above_hull_meV_per_atom": 6, "magnetic_order": "none"}, "notes_on_the_results": {"notes": ["Within 1.5 eV of the Fermi level the density of states, per eV and atom and averaged over about 0.1 eV, is highest (1.84) at the upper end of that range. Within 1.5 eV of the Fermi level it is lowest (0.13) at +0.55 eV.", "The remaining notes are on the crystal's structure and ground state.", "The crystal lies 6 meV per atom above another structure of this formula, one from OQMD in space group P4/mmm."]}, "run_times": {"this_property": ["Our DFT code, r²SCAN single point with density of states (4 atoms, 10×10×10 k-mesh, 19×19×19 k-mesh for the density of states): 8 s on 4 vCPUs (AMD EPYC)."]}}